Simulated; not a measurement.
{"formula": "Hf4TiZn", "space_group": "P4/mmm", "property": "Bader charges", "method": {"name": "r²SCAN, with Bader's analysis of the density", "program": "our DFT code", "known_error": "In our tests on over 100 crystals, our DFT code's and VASP's mean charges of an element differed by 0.01 e in the median, and by about 0.3 e at most, in perchlorates, where our DFT code's match a calculation with all the electrons."}, "notes": ["Sites are numbered by element in the order of the structure's list, and are given only where an element's atoms differ by 0.05 e or more.", "A Bader charge is not an oxidation state: in a salt it's usually smaller, and in an alloy it also counts how the atoms share the space.", "Our own script averages the atoms' charges, and gives any maximum of the density on a bond between two like atoms of a non-metal or metalloid to those atoms.", "Electrons between the atoms, as in an electride, count as an atom's unless the density has a maximum there.", "The values leave out spin–orbit coupling.", "The remaining notes are on the crystal's structure and ground state.", "r²SCAN can give a metal moments that are too large, or that the real one lacks, and can choose the wrong order."], "values": {"mean_charges_e": {"Hf": 0.24, "Ti": 0.18, "Zn": -1.14}, "charges_of_unlike_sites_e": {"Hf1": 0.38, "Hf2": 0.1}, "mean_basin_volumes_Å3": {"Hf": 21.1, "Ti": 17.6, "Zn": 20.1}}, "structure": {"cell": {"a": 3.211, "c": 11.82}, "sites": [["Hf", "2g", 0, 0, 0.3491], ["Hf", "2h", 0.5, 0.5, 0.1712], ["Ti", "1a", 0, 0, 0], ["Zn", "1d", 0.5, 0.5, 0.5]], "relaxed_in": "r²SCAN", "starting_structure": "a calculated one from the Alexandria database"}, "ground_state": {"method": "r²SCAN", "program": "our DFT code", "energy_above_hull_meV_per_atom": 52, "magnetic_order": "antiferromagnetic"}, "run_times": {"this_property": ["Our DFT code, r²SCAN single point with Bader charges (12 atoms, 512 k-points, spin-polarised): 48 s on 16 vCPUs (AMD EPYC)."]}}